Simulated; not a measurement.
{"formula": "Rb2LiTiF6", "space_group": "Immm", "property": "relaxed structure and formation energy", "method": {"name": "r²SCAN+U (U = 1.4 eV on Ti)", "program": "dft", "known_error": "On oxides and halides with a U in our tests, it missed measured formation enthalpies by 0.03 eV per atom and volumes by 1% on average. Its competing phases and elements may have used any of our builds. Put on one zero, their energies agreed within 0.13 meV per atom in nine of ten, but about one magnetic run in fifty ended in another state."}, "notes": ["A learned potential took the relaxation's first steps, and DFT finished it. No distortion of lower symmetry was looked for, except any that an order of spins or orbitals brings, so the crystal may be unstable against one.", "The hull is built from a list of measured and predicted phases of these elements, in the same method. Most of those were relaxed by a learned potential and then loosely by DFT, which in a few left the potential's cell as it was.", "The energies of the metals with a U, and of O₂, F₂ and Cl₂, each have a shift that is fitted to measured formation enthalpies.", "In our tests on fluorides of Cr and Co, the method favoured the metal's higher valence by about 0.2 eV per metal atom, which bears on the energy above the hull.", "A label such as F1 counts that element's sites, in the structure's order.", "The formation energy is relative to bcc Rb, bcc Li, Ti's fitted energy and F₂'s fitted energy.", "In our tests on five chlorides and bromides, the gap in r²SCAN with a U was up to 1.5 eV too narrow. We have tested no fluoride, whose gap may be several eV too narrow.", "r²SCAN+U can choose the wrong magnetic order, or give one to a crystal that really has none.", "A U can give moments to a compound with one d electron that really has none, as it does the metal SrVO₃, and VO₂, whose ions really pair.", "With a U, an order of the d orbitals can distort a crystal far more than it really does."], "caution": "Some of these results are doubtful; see the notes after them.", "structure": {"cell": {"a": 5.781, "b": 5.873, "c": 8.274}, "sites": [["Rb", "4i", 0, 0, 0.2517], ["Li", "2b", 0, 0.5, 0.5], ["Ti", "2d", 0.5, 0, 0.5], ["F", "4j", 0.5, 0, 0.2559], ["F", "8n", 0.237, 0.2573, 0]], "relaxed_in": "r²SCAN+U (U = 1.4 eV on Ti)", "before_relaxation": {"source": "a calculated one from the Materials Project", "space_group": "Fm-3m", "cell": {"a": 8.395}, "sites": [["Rb", "8c", 0.25, 0.25, 0.25], ["Li", "4a", 0, 0, 0], ["Ti", "4b", 0.5, 0.5, 0.5], ["F", "24e", 0.261, 0, 0]]}}, "values": {"formation_energy_eV_per_atom": -3.385, "energy_above_hull_meV_per_atom": 0, "band_gap_eV": 1.95, "gap_is_direct": true, "least_direct_gap_eV": 1.95, "density_g_per_cm3": 4.02, "volume_Å3_per_atom": 14.05, "magnetic_order": "ferromagnetic", "kind_of_order_is_decided_in_this_method": false, "net_moment_μB_per_formula_unit": 1.0, "dimensions_of_bonding": 3, "is_polar": false, "nearest_neighbours_Å": {"Ti–F": 1.98, "Li–F": 2.12, "Rb–F": 2.89}, "neighbours": {"Rb": "12 F at 2.89 to 2.94 Å [RbF₁₂ cuboctahedron]", "Li": "6 F (2 at 2.12 and 4 at 2.14 Å) [LiF₆ octahedron]", "Ti": "6 F (4 at 1.98 and 2 at 2.02 Å) [TiF₆ octahedron]", "F1": "1 Ti at 2.02 Å, 1 Li at 2.12 Å and 4 Rb (2 at 2.89 and 2 at 2.94 Å)", "F2": "1 Ti at 1.98 Å, 1 Li at 2.14 Å and 4 Rb (2 at 2.91 and 2 at 2.93 Å)"}, "shortest_distances_of_other_pairs_Å": {"Rb–Ti": 3.55, "Rb–Li": 3.56}, "lowest_mixture_of_other_formulas": [{"formula": "Rb3TiF6", "space_group": "C2/m", "share_of_atoms": 0.5, "formation_energy_eV_per_atom": -3.329, "structure_is_from": "Alexandria"}, {"formula": "RbTiF4", "space_group": "P4/nmm", "share_of_atoms": 0.3, "formation_energy_eV_per_atom": -3.541, "structure_is_by_analogy": true}, {"formula": "LiF", "space_group": "Fm-3m", "share_of_atoms": 0.2, "formation_energy_eV_per_atom": -3.182, "structure_is_from": "the Materials Project"}], "energy_above_that_mixture_meV_per_atom": -22}, "notes_on_the_results": {"notes": ["The lowest orders that were compared lie within 1 meV per magnetic atom of each other, so in this method the crystal would order only below about 10 K, if at all, unless other pairs of spins couple more strongly.", "The crystal's structure is within 0.1 Å of space group Fm-3m.", "The crystal's relaxation began in space group Fm-3m with 10 atoms in the primitive cell, and didn't keep that symmetry.", "Through its 6 F, Li shares corners with 6 Ti. Through its 6 F, Ti shares corners with 6 Li. That count leaves out Rb.", "The magnetic order is undecided, since the lowest states are too close to rank with confidence.", "The gap depends on the order: in r²SCAN+U and on the same k-points, another state, with opposed spins and no net moment, has a gap that is 0.07 eV wider.", "Occupations of the d shells' natural orbitals, out of 1 for each spin, with U = 1.4 eV on Ti: Ti, majority 0.99, 0.19, 0.17, 0.10 × 2 and minority 0.18, 0.17, 0.09 × 2, 0.07.", "The electrons with a U may settle in several states, and this is the lowest that a search found in this cell. The orbitals with a U have less symmetry than the starting structure, and the atoms were free to follow.", "The band gap is direct, at the zone-boundary point k = (0, 0, 1). Both edges of the gap belong to the majority spin. The conduction bands are as low at Γ, to within 0.01 eV. Here k is in the reciprocal axes of the conventional cell."]}, "run_times": {"relaxation_and_ground_state": ["r²SCAN+U single point (10 atoms, 4×4×4 k-mesh, spin-polarised): 12 s on 4 vCPUs (Intel Xeon).", "r²SCAN+U search for the lowest filling of the orbitals, 3 runs (10 atoms, 16 k-points, spin-polarised, light settings): 9 to 49 s each on 4 vCPUs (Intel Xeon), summing to 95 s.", "r²SCAN+U single point, 15 runs: from 9 s (10 atoms, 4×4×4 k-mesh, spin-polarised) to 22 s (20 atoms, 24 k-points, spin-polarised, light settings) on 4 vCPUs (Intel Xeon), summing to 3.4 min.", "r²SCAN+U relaxation, 3 runs (10 atoms, 4×4×4 k-mesh, spin-polarised): from 21 s (6 steps) to 31 s (7 steps) on 4 vCPUs (Intel Xeon), summing to 76 s.", "r²SCAN+U relaxation, 2 runs (spin-polarised, 2 steps): 18 s (10 atoms, 300 k-points) and 27 s (20 atoms, 150 k-points) on 16 vCPUs (Intel Xeon).", "r²SCAN+U single point with band energies, 2 runs (10 atoms, 300 k-points, spin-polarised): 14 s (bands at 92 k-points) and 15 s (bands at 23 k-points) on 16 vCPUs (Intel Xeon).", "r²SCAN+U single point with band energies (10 atoms, 300 k-points, bands at 8 k-points, spin-polarised): 32 s on 4 vCPUs (Intel Xeon).", "Together these used 48 vCPU-minutes."]}}